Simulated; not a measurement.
{"formula": "BaSnN2", "space_group": "I-42d", "property": "band gap", "method": {"name": "HSE06, without phonons or spin–orbit coupling, but for the values that name the coupling", "program": "dft", "known_error": "In our tests on 150 semiconductors to which it gave 1 to 4 eV, HSE06 missed the measured gap by 0.3 eV on average, and was up to about 1 eV too narrow in ionic ones."}, "notes": ["The change that spin–orbit coupling makes to the gap is from HSE06 made self-consistent with it.", "Coordinates of k are in the reciprocal axes of the conventional cell."], "values": {"band_gap_eV": 2.51, "gap_type": "direct", "valence_top_at": "Γ", "conduction_bottom_at": "Γ", "least_direct_gap_eV": 2.51, "band_gap_with_spin_orbit_eV": 2.51, "least_direct_gap_with_spin_orbit_eV": 2.51}, "structure": {"cell": {"a": 6.135, "c": 7.884}, "sites": [["Ba", "4a", 0, 0, 0], ["Sn", "4b", 0, 0, 0.5], ["N", "8d", 0.3362, 0.25, 0.125]], "relaxed_in": "r²SCAN", "starting_structure": "a calculated one from the Alexandria database"}, "ground_state": {"method": "r²SCAN", "program": "dft", "energy_above_hull_meV_per_atom": 82, "band_gap_eV": 1.92, "band_gap_with_spin_orbit_eV": 1.91, "magnetic_order": "none"}, "notes_on_the_results": {"notes": ["The valence bands are as high at a point near k = (0.14, 0.14, 0), to within 0.01 eV."]}, "run_times": {"this_property": ["HSE06 single point with band energies, 2 runs (8 atoms): 7 s (3×3×3 k-mesh, bands at 1 k-point) and 16 s (75 k-points, bands at 3 k-points) on 16 vCPUs (AMD EPYC).", "HSE06+SOC single point with band energies (8 atoms, 3×3×3 k-mesh, bands at 1 k-point): 33 s on 16 vCPUs (AMD EPYC).", "Together these used 15 vCPU-minutes."]}}